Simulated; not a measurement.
{"formula": "NiSnSb", "space_group": "Pmn2_1", "property": "Mössbauer parameters", "of": {"nucleus": "119Sn"}, "method": {"name": "r²SCAN", "program": "dft", "known_error": "In our tests its isomer shifts missed 27 measured ones by 0.12 mm/s on average, and its splittings were typically a quarter off, and too large for tin(II)."}, "notes": ["The parameters are for atoms at rest. Velocities are for the γ ray of 23.87 keV. The splitting has the sign of eQVzz, for the excited level's tabulated quadrupole moment Q of −132 mb (Stone, IAEA, INDC(NDS)-0833, 2021).", "The isomer shift is against CaSnO₃ or SnO₂, from the density at the nucleus by a straight line that is fitted to the measured shifts of 27 sites. How well it ranks similar crystals hasn't been tested.", "Spin–orbit coupling is left out, which can move the gradients at and beside Sn and Sb. In our tests it moved some heavy elements' by next to nothing, and Bi's in Bi₂Se₃ by over half.", "The remaining notes are on the crystal's structure and ground state.", "r²SCAN puts grey tin, the reference for Sn, about 0.1 eV per atom too far below white tin, the metal (against the real difference in Mehl et al., arXiv:2010.07168). So a metal's formation energy can be about 0.1 eV too high for each Sn atom, as our fit to measured intermetallics also finds, with a wide scatter. That changes its energy above the hull only where elemental Sn is a competing phase."], "values": {"sites": {"Sn": {"isomer_shift_mm_per_s": 2.24, "quadrupole_splitting_mm_per_s": 1.08, "Vzz_1e21_V_per_m2": -13.0, "asymmetry": 0.11, "Vzz_axis": "towards a neighbouring Ni"}}}, "structure": {"cell": {"a": 3.569, "b": 5.374, "c": 6.513}, "sites": [["Ni", "2a", 0, 0.2386, 0], ["Sn", "2a", 0, 0.4594, 0.3519], ["Sb", "2a", 0, 0.046, 0.6436]], "relaxed_in": "r²SCAN", "starting_structure": "a calculated one from the Alexandria database"}, "ground_state": {"method": "r²SCAN", "program": "dft", "energy_above_hull_meV_per_atom": 36, "magnetic_order": "none"}, "notes_on_the_results": {"notes": ["By Löwdin's projections, Sn's valence shell holds 1.61 s and 2.57 p electrons, of which the p orbital along the axis of Vzz holds 0.96 electrons, and the two across it 0.81 each on average. These counts move charge from anions to cations, so they compare only between sites with like neighbours, and to about 0.03 electron. In our tests an imbalance of under 0.2 electron followed the gradient poorly. In a few test crystals an s electron was worth about +3.6 mm/s of shift, and a p electron −0.4."]}, "run_times": {"this_property": ["r²SCAN single point with electric field gradients (6 atoms, 3,168 k-points): 30 s on 16 vCPUs (AMD EPYC).", "r²SCAN single point with electric field gradients (6 atoms, 1,456 k-points): 55 s on 4 vCPUs (AMD EPYC).", "r²SCAN single point (6 atoms, 700 k-points): 45 s on 4 vCPUs (AMD EPYC).", "Together these used 15 vCPU-minutes."]}}